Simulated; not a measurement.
{"what": "The passage of one Bi atom through monolayer 1H-WSe₂ with a vacancy of one W and all its six Se neighbours.", "series": ["Metals through monolayer 1H-WSe₂ with a vacancy of one W and all its six Se neighbours (the metal changes)", "Bi through openings in monolayer 1H-WSe₂ (the opening changes)"], "method": "Plane-wave PAW DFT in our DFT code, with a smooth cutoff about 450 eV, Gaussian smearing of 0.01 eV, a dipole correction and a search for lower electronic states at each minimum and top. Structures, and every value that names no other method, are from r²SCAN+rVV10 on Γ alone, at its own lattice constant. The values of HSE06+rVV10, rev-vdW-DF2, RPBE are single points at those structures, and not their own minima or saddles. HSE06's rVV10 has our DFT code's own fitted damping. RPBE has no dispersion. Each value under energies includes the change that r²SCAN+rVV10 gave on a Γ-centred 3×3 k-mesh. The periodic cell is neutral, with one guest, and the sheet free-standing, with no substrate, metal film or field. Energies are static, with no zero-point or thermal terms, and with collinear spin and no spin–orbit coupling.", "search": "The learned potential PET-MAD-S 1.6 proposed the structures: it dropped the atom on up to ten spots of each face (or of one, where they're alike) and put it at 16 random places in the sheet, all within 3.9 Å of the defect's middle, and relaxed 1 way through, of which 1 had its minima relaxed in DFT. The minima and tops given here were then relaxed in r²SCAN+rVV10, with every atom free and the cell fixed, the tops by a climbing elastic band. The atom was also dropped into the widest channel in r²SCAN+rVV10 itself. The path is the lowest over all those hops, which may be joined through copies by symmetry. Hops that looked far lower than the highest weren't climbed. No path was tried on which the atom stays behind in place of one of the sheet's, so a lower route may exist.", "lab_check": "The barriers are unchecked, as we found no measured one for a metal's passage through a known opening. Against related measurements, mostly on supported sheets or bulk crystals, r²SCAN+rVV10 missed two of our marks. Taking a top under the free atom's energy plus 0.3 eV as passable, it gave 4 of 5 reported outcomes (3 of them inferred with DFT's help), but not the only one that was blocked, Au at bilayer silica. For K on graphene it gave a binding 46% (0.46 eV) stronger, and a height just over 7% lower, than those on graphite, against marks of 25% and 7%. It met our marks on 6 bond lengths in graphene's holes (1.2% off on average; 4 are EXAFS fits of N-doped carbon powders) and on adatoms' sites and magnetism (5 of 6 right, but not Co's site).", "known_errors": "The search can miss a lower path or minimum. A second one, with other random starts and twice the effort, moved 5 of 58 random cases' barriers by over 0.1 eV: one down by 0.4 eV (53%), and four up by 8 to 14%. Another learned potential led DFT to a barrier over 0.1 eV lower in 2 of 27 (by 4 to 5%), and to such a deeper minimum in 1 of 28 (by 7% of its binding). Cells about twice as large moved 10 barriers by 0.05 eV on average (1.5% of their mean, but 45% of the smallest), and their binding energies by up to 7%, though the cases that depend most on the k-mesh weren't among them. In 4 cases VASP, on the same structures, differed by up to 0.02 eV in the barrier (at most 8%) and up to 0.13 eV in the binding energy (29% of that one).", "definitions": "A minimum counts if the guest has pulled none of the sheet's atoms from its place and lies within 4.7 Å of the defect's axis, or else only where no other was found. A landing is the lowest such one that an atom dropped from that side relaxed into, which can lie within the sheet, or at which the proposed paths stopped at over 2.2 Å from the middle on that side, if the way from there has the same top. A barrier is the path's top over that landing, so it leaves out the energy to get away again afterwards. The binding energy is the free atom's and the empty sheet's, less that of the deepest minimum that counts, which needn't lie on the path. A height is over the sheet's middle plane, as that lies about the atom. The solid metal is rhombohedral Bi.", "empty_sheet": {"cell": "W26Se48", "unstrained_lattice_constant_A": 3.299, "faces_are_alike": true, "widest_straight_channel_radius_to_the_nuclei_A": 3.27, "cell_moment_muB": {"r²SCAN+rVV10": 0.0, "HSE06+rVV10": 0.0, "rev-vdW-DF2": 0.0, "RPBE": 0.0}, "highest_filled_and_lowest_empty_level_from_the_upper_vacuum_eV": {"r²SCAN+rVV10": [-5.24, -4.92], "HSE06+rVV10": [-5.53, -4.79]}, "about": "This is the lowest form that was found from starts near the plain cut. One whose atoms have hopped to other sites could be lower.", "largest_move_as_the_opening_relaxed_A": 0.46}, "free_atom_moment_muB": {"r²SCAN+rVV10": 3.0, "HSE06+rVV10": 3.0, "rev-vdW-DF2": 3.0, "RPBE": 3.0}, "outcome": "From above the atom relaxes as far as it does from below, so no barrier was found on the way in. What holds it back is the depth of its minimum. In r²SCAN+rVV10 the opening holds the atom 5.6 eV more tightly than the perfect sheet does, so getting away costs more than passing.", "energies": {"barrier_from_above_eV": {"r²SCAN+rVV10": 0.0}, "binding_energy_eV": {"r²SCAN+rVV10": 5.85, "HSE06+rVV10": 6.25, "rev-vdW-DF2": 6.07, "RPBE": 5.13}, "deepest_minimum_over_the_solid_metal_eV": {"r²SCAN+rVV10": -3.31}, "deepest_minimum_over_an_adatom_on_the_perfect_sheet_eV": {"r²SCAN+rVV10": -5.56, "HSE06+rVV10": -5.9, "rev-vdW-DF2": -5.74, "RPBE": -5.19}}, "agreement": {"binding_energy": "The 4 functionals span 1.12 eV (19% of r²SCAN+rVV10's value), and agree on the sign."}, "landing_from_above": {"height_A": -0.0, "nearest_neighbours_A": {"W": [3.07, 3.07, 3.1, 3.11, 3.13, 3.13]}, "guest_hirshfeld_moment_muB": 0.04, "guest_bader_charge_e": -0.23, "largest_move_of_a_sheet_atom_A": 0.24, "cell_moment_muB": {"r²SCAN+rVV10": 1.0, "HSE06+rVV10": 1.0, "rev-vdW-DF2": 1.0, "RPBE": 1.0}, "highest_filled_and_lowest_empty_level_from_the_upper_vacuum_eV": {"r²SCAN+rVV10": [-5.3, -5.13], "HSE06+rVV10": [-5.53, -5.08]}}, "structures": {"about": "Cartesian positions in Å, from r²SCAN+rVV10, of the guest and of 24 of the sheet's atoms about its way.", "cell": [[14.846, 8.572, 0.0], [-14.846, 8.572, 0.0], [0.0, 0.0, 17.0]], "empty": ["W 3.24 -0.38 0.00", "Se 4.90 -1.01 1.70", "Se 4.90 -1.01 -1.70", "Se -2.94 1.70 1.58", "Se -2.94 1.70 -1.58", "W -1.34 2.98 0.00", "Se -1.60 4.74 1.70", "Se -1.60 4.74 -1.70", "W 1.35 2.98 0.00", "Se 2.91 1.67 1.58", "Se 2.91 1.67 -1.58", "Se 1.60 4.74 1.71", "Se 1.60 4.74 -1.71", "W -1.91 -2.66 0.00", "Se 0.01 -3.35 1.58", "Se 0.01 -3.35 -1.58", "W 1.95 -2.62 0.00", "Se 3.32 -3.74 1.70", "Se 3.32 -3.74 -1.70", "Se -3.31 -3.75 1.71", "Se -3.31 -3.75 -1.71", "Se -4.90 -0.99 1.70", "Se -4.90 -0.99 -1.70", "W -3.25 -0.33 0.00"], "landing_from_above": ["Bi 0.00 0.03 0.00", "W 3.10 -0.20 0.00", "Se 4.82 -0.93 1.66", "Se 4.82 -0.93 -1.66", "Se -3.03 1.75 1.63", "Se -3.03 1.75 -1.64", "W -1.35 2.79 0.00", "Se -1.59 4.64 1.66", "Se -1.59 4.65 -1.67", "W 1.35 2.79 0.00", "Se 3.03 1.75 1.63", "Se 3.03 1.75 -1.64", "Se 1.59 4.64 1.66", "Se 1.59 4.65 -1.67", "W -1.71 -2.59 0.00", "Se 0.00 -3.54 1.63", "Se 0.00 -3.54 -1.63", "W 1.71 -2.59 0.00", "Se 3.22 -3.70 1.66", "Se 3.22 -3.70 -1.66", "Se -3.22 -3.70 1.66", "Se -3.22 -3.70 -1.66", "Se -4.82 -0.93 1.66", "Se -4.82 -0.93 -1.66", "W -3.10 -0.20 0.00"]}, "run_times": ["relaxation with r²SCAN+rVV10 in our DFT code (3 atoms): 8 s on 8 vCPUs (AMD EPYC).", "starting structures, relaxed by the learned potential PET-MAD-S 1.6 (74 atoms): 56 s on 4 vCPUs (AMD EPYC).", "r²SCAN+rVV10 relaxations in our DFT code, with searches for lower electronic states, 22 runs (74 to 75 atoms): 590 to 3,661 s each on 16 vCPUs (AMD EPYC, AMD EPYC 9755, Intel Xeon).", "a search for resting places and paths, by the learned potential PET-MAD-S 1.6 (75 atoms): 186 s on 8 vCPUs (AMD EPYC).", "single points in our DFT code, with searches for lower electronic states, by r²SCAN+rVV10, rev-vdW-DF2, RPBE, 3 runs (1 to 75 atoms): 51 to 1,391 s each on 16 vCPUs (AMD EPYC, Intel Xeon).", "HSE06+rVV10 single point in our DFT code, started from r²SCAN+rVV10's, with searches for lower electronic states (75 atoms): 91 s on one H100.", "HSE06+rVV10 single point in our DFT code, started from r²SCAN+rVV10's, with searches for lower electronic states, 2 runs (1 to 74 atoms): 17 to 120 s each on one H200.", "r²SCAN+rVV10 relaxation of the solid metal in our DFT code (2 atoms): 22 s on 8 vCPUs (AMD EPYC)."]}